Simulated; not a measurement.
{"property": "XPS core-level shifts at a defect", "host": "rutile TiO₂", "formula": "TiO2", "space_group": "P4_2/mnm", "defect": "Cr on a site of Ti", "symbol": "Cr_Ti(+2)", "charge": 2, "series": ["Core-level shifts of the host's atoms around a guest on a site of Ti in rutile TiO₂"], "method": "Every value is calculated by DFT, and not measured, in the plane-wave PAW program VASP 6.6.1. The cell has 144 sites, on a lattice from r²SCAN in our DFT code, with one mean-value k-point, a cutoff of 410 eV and the PAW files Cr_pv, O and Ti_sv. The start is the lowest state of this charge in an earlier search of many sites, shapes and spins, in r²SCAN and HSE06. Its relaxation is in the meta-GGA r²SCAN, as a closed shell. That state's bonds, charges and core levels are used to choose at most three atoms, within 5.5 Å of the defect. On that structure, r²SCAN, the screened hybrid HSE06 and the GGA PBEsol give each one's binding energy as the difference of two total energies (ΔSCF), without and with a whole core hole. Its electron leaves the cell, the valence electrons relax, and the atoms and the other core electrons are held. The hole has no spin, and there is no spin–orbit coupling. Such an energy holds a constant of the PAW file, so only its shift is given, from a reference in the same supercell. Our own code aligns each cell with the perfect one by its far atoms' core levels, and takes out the potential of a charged defect's images, as Kumagai and Oba's point charges (Phys. Rev. B 89, 195205) in the crystal's calculated static permittivity. Bader charges are from critic2, with the smooth valence density summed in the whole density's basins, so they can differ from all-electron ones. The warm-ups start from neutral atoms' density, which in a charged cell draws a harmless warning from VASP's mixer (BRMIX).", "definitions": "A positive shift is to a higher binding energy. It's that between two peaks of one sample, with one Fermi level, in the limit of few defects. A defect that moves the Fermi level also moves all the peaks together, which isn't counted. A charged defect's own potential is counted, with no screening by free carriers or by a nearby defect of the other sign. The initial-state part is from the Kohn–Sham core level in the ground state, and the screening part is the rest, which is negative where the electrons screen the hole better than at the reference. The final state is the one that an SCF with a closed shell reached, and there are no satellites, widths or intensities. Few atoms lie beside a dilute defect, so a shift doesn't show that its peak could be seen. A small v is a vacancy.", "lab_check": "This method missed its lab check, whose mark was a mean miss of 25%. On 36 shifts of a host's atom with one or two known bonds changed, r²SCAN's mean miss was 0.63 eV, or 56% of the measured shifts' mean size (59% in HSE06 and 52% in PBEsol). Of the 34 that were measured at 0.3 eV or more, it gave 33 the right sign and 1 almost no shift, but it gave the smaller shift of Si–H in silicon the wrong sign. All are lines of O, C, Si, Ge or As, so no metal's line was checked, and none was measured at a lone defect in a bulk crystal. They are of the same bond at a surface, at an interface or in a film, where its strain, screening and charge differ. Our shift was too large in 13 of the 14 where our defect was charged (mostly O–H), and too small in 15 of the 22 where it was neutral. On 6 shifts between two forms of a guest, mostly in heavily doped or implanted samples, r²SCAN's mean miss was 2.55 eV (89%), with every sign right. Most of that miss is from two shifts in SiO₂ between forms of opposite charge, which it made about 2.5 times too large.", "known_error": "In our tests in r²SCAN, a cell about twice as large moved 35 shifts at 16 charged defects by a mean 0.02 eV (1.5% of their mean size) and at most 0.08, and 12 shifts at 6 neutral ones by a mean 0.04 eV (6%) and at most 0.15, at a deep defect in silicon. A cutoff of 600 eV with harder PAW files for the light elements moved 20 shifts by a mean 0.01 eV (0.7%). Like atoms' core levels in the perfect cells differ by up to 0.04 eV, and mostly by under 0.01, so a shift of under 0.1 eV means little. Searching 47 defects again, with three times the random moves, found a state that was over 0.1 eV lower at 5 of their 154 stable charges (3%), all in oxides.", "notes": ["Cr's own line isn't given, as this defect is the reference for Cr's other forms in this crystal."], "lines": [{"line": "O 1s", "atom": "O2", "which": "the O whose bonds the defect changes most, or one of several such, which is on or near a site of its own, 1.7 Å from the nearest part of the defect", "neighbours_in_r²SCAN": "1 Cr at 1.69 Å and 2 Ti at 2.16 to 2.22 Å", "Bader_charge_in_r²SCAN_e": -0.89, "against": "the line of O in the perfect crystal", "note": "With the hole the lowest empty level lies only 0.08 eV in r²SCAN and 0.08 eV in PBEsol above the highest filled one, at this k-point, and the far atoms feel only part of the charge that they do of a hole in the perfect crystal (64% in r²SCAN and 62% in PBEsol). So some charge may have fallen towards that hole, or another final state may lie close by, and this shift is less sure.", "shift_eV": {"r²SCAN": 0.73, "HSE06": 0.95, "PBEsol": 0.66}, "agreement_between_methods": "The three methods agree on the sign. They span 0.29 eV, or 37% of their mean size.", "parts_in_r²SCAN_eV": {"initial_state": 1.43, "screening": -0.7}, "alignment_and_images_included_in_r²SCAN_eV": -0.05, "reference_sites_in_r²SCAN": [{"neighbours": "3 Ti at 1.95 to 1.98 Å", "Bader_charge_e": -1.17}], "shift_in_r²SCAN_in_a_cell_of_324_sites_eV": "No value. With the core hole, a level was partly filled."}, {"line": "Ti 2p", "atom": "Ti18", "which": "of the Ti at and around the defect, the one with the largest initial-state shift, which is on or near a site of its own, 3.6 Å from the nearest part of the defect", "neighbours_in_r²SCAN": "6 O at 1.84 to 2.22 Å", "Bader_charge_in_r²SCAN_e": 2.32, "against": "the line of Ti in the perfect crystal", "shift_eV": {"r²SCAN": -0.13, "HSE06": -0.16, "PBEsol": -0.13}, "agreement_between_methods": "The three methods agree on the sign. They span 0.03 eV, or 21% of their mean size.", "parts_in_r²SCAN_eV": {"initial_state": -0.19, "screening": 0.06}, "alignment_and_images_included_in_r²SCAN_eV": -0.05, "reference_sites_in_r²SCAN": [{"neighbours": "6 O at 1.95 to 1.98 Å", "Bader_charge_e": 2.34}], "shift_in_r²SCAN_in_a_cell_of_324_sites_eV": -0.11}], "structure_in_r²SCAN": {"shape": "One Cr lies on a 6-fold site of Ti, with 6 O at 1.69 to 2.17 Å.", "largest_force_eV_per_Å": 0.03, "nearest_and_most_shifted_atoms": {"columns": "atom, x, y and z (Å from the defect's middle), Bader charge (e), and initial-state shift (eV; O 1s and Ti 2p) from its own site in the perfect crystal, or for one of the defect's own atoms from its reference", "rows": ["Cr1 0.000 0.000 0.000 +2.19 –", "O2 0.604 0.888 -1.303 -0.89 +1.43", "O3 0.603 0.887 1.305 -0.89 +1.42", "O4 1.092 -1.292 0.001 -0.92 +1.30", "O5 -1.121 -0.833 -1.372 -1.09 +0.27", "O6 -1.124 -0.830 1.373 -1.09 +0.27", "O7 -1.638 1.425 0.001 -1.10 +0.04", "Ti8 -0.336 -0.071 -2.998 +2.33 +0.03", "Ti9 -0.340 -0.070 2.999 +2.33 +0.03", "O10 2.947 1.459 0.001 -1.16 -0.04", "O11 1.133 -1.359 2.925 -1.16 +0.03", "O12 1.137 -1.358 -2.925 -1.16 +0.02", "O13 1.137 3.226 0.000 -1.15 +0.02", "Ti14 2.128 -2.366 1.558 +2.33 -0.15", "Ti15 2.137 -2.359 -1.557 +2.33 -0.16", "O16 -1.665 -3.156 0.003 -1.16 -0.04", "Ti17 2.157 2.465 1.473 +2.32 -0.19", "Ti18 2.163 2.462 -1.471 +2.32 -0.19", "O19 -1.161 -0.870 -4.426 -1.14 +0.17"]}, "primitive_cell_Å": ["0.0000 0.0000 2.9532", "4.5962 0.0000 0.0000", "0.0000 4.5962 0.0000"], "supercell_matrix": [[3, 0, 2], [-3, 2, 0], [-3, 0, 2]], "nearest_image_Å": 12.8}, "run_times": ["r²SCAN relaxation in VASP, with core levels and a triplet's single point (144 atoms): 2,694 s on 16 vCPUs (AMD EPYC).", "r²SCAN relaxation of the perfect cell in VASP, with core levels and Bader charges (144 atoms): 364 s on 16 vCPUs (AMD EPYC).", "r²SCAN single point in VASP, and its Bader charges in critic2, 2 runs (144 atoms): 256 to 1,329 s each on 16 vCPUs (AMD EPYC).", "r²SCAN single points without a core hole and with each, in VASP, from a semilocal warm-up, 3 runs (144 atoms): 408 to 4,651 s each on 16 vCPUs (AMD EPYC, Intel Xeon).", "HSE06 single point without a core hole, in VASP, from a semilocal warm-up, 2 runs (144 atoms): 1,657 to 17,574 s each on 16 vCPUs (AMD EPYC).", "HSE06 single point with a core hole, in VASP, from a semilocal warm-up, 4 runs (144 atoms): 2,443 to 16,913 s each on 16 vCPUs (AMD EPYC).", "PBEsol single points without a core hole and with each, in VASP, from a semilocal warm-up, 3 runs (144 atoms): 265 to 944 s each on 16 vCPUs (AMD EPYC).", "PBEsol single point without a core hole, in VASP, from a semilocal warm-up (144 atoms): 177 s on 16 vCPUs (AMD EPYC).", "r²SCAN relaxation in VASP, with core levels and a triplet's single point (324 atoms): 6,813 s on 32 vCPUs (Intel Xeon).", "r²SCAN relaxation of the perfect cell in VASP, with core levels (324 atoms): 1,250 s on 32 vCPUs (AMD EPYC).", "r²SCAN single points without a core hole and with each, in VASP, from a semilocal warm-up, 3 runs (324 atoms): 2,657 to 5,217 s each on 32 vCPUs (AMD EPYC, Intel Xeon)."]}